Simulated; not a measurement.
{"formula": "CaCrGe2O6", "space_group": "P2_1/c", "property": "orbital make-up of the electronic states", "method": {"name": "r²SCAN+U (U = 1 eV on Cr), with Löwdin's projections of the states", "program": "our DFT code", "known_error": "In our tests on eleven compounds of Cr to Ni, VASP's U, which acts on other orbitals than our DFT code's, gave the d states 1 to 9 points more of the valence edge, in one made the lowest empty state another band's, and moved the d states' centre up by up to 0.4 eV and the anion's p down by up to 0.6 in the five where those were compared, while another choice of orbitals often changes a share by 10 to 60% of itself."}, "notes": ["Our DFT code projects the states on free atoms' orbitals, made orthogonal by Löwdin's method, and our own script averages over energy, so counts and shares are approximate.", "A shell's centre is the mean energy of the middle 80% of its filled states, over all its element's atoms, and its marks are the means around their 10% and 90% points. Its count includes its share of the bonds, so a formally empty shell has one too.", "What a shell has below the lowest energy that is counted, as in the 2s bands of N, O and F, is left out, so its count can be short.", "Energies are from the valence-band top, and states are counted down to −12 eV, or −17 for Ge 4s. A shell may have gaps between its marks, so its centre is a mean and needn't be a level. Weight in a distant band can pull a mark far out, and the centre too.", "The U lowers the filled states of the shell that it acts on and raises the empty ones, so these figures depend on its size.", "The shares of the highest filled and the lowest empty state are means over any states that are degenerate with them. Those within 0.3 eV can differ, since a flatter band nearby can outweigh that state.", "The empty d shell of Ca is projected on for the shares, and not for the counts.", "The d shell of Ca is wide enough to take in part of the neighbours' states, so its weight in the filled states can be too high.", "The remaining notes are on the crystal's structure and ground state.", "In our tests on oxides, the gap in r²SCAN with a U missed measured ones by 0.5 eV on average, and was about as often too wide as too narrow.", "r²SCAN+U can choose the wrong magnetic order, or give one to a crystal that really has none."], "caution": "Some of these results are doubtful; see the notes after them.", "values": {"filled_shells": {"Cr 3d": {"electrons_per_atom": 4.4, "centre_eV": -1.85, "lower_mark_eV": -5.9, "upper_mark_eV": -0.1}, "Ge 4s": {"electrons_per_atom": 0.6, "centre_eV": -10.11, "lower_mark_eV": -11.3, "upper_mark_eV": -7.7}, "Ge 4p": {"electrons_per_atom": 1.0, "centre_eV": -7.1, "lower_mark_eV": -8.6, "upper_mark_eV": -5.1}, "O 2p": {"electrons_per_atom": 5.1, "centre_eV": -5.37, "lower_mark_eV": -8.4, "upper_mark_eV": -3.7}}, "shares_within_0.3_eV_of_the_valence_band_top_percent": {"Cr 3d": 74, "O 2p": 16, "Ca 3d": 1, "Ge 4p": 1, "the rest": 7}, "shares_within_0.3_eV_of_the_conduction_band_bottom_percent": {"Ge 4s": 24, "O 2p": 16, "Cr 3d": 6, "Ge 4p": 2, "Ca 3d": 1, "the rest": 52}, "shares_of_the_highest_filled_state_percent": {"Cr 3d": 73, "O 2p": 18, "Ca 3d": 1, "Ge 4p": 1, "the rest": 7}, "shares_of_the_lowest_empty_state_percent": {"Ge 4s": 23, "O 2p": 13, "Cr 3d": 8, "Ge 4p": 1, "the rest": 54}}, "structure": {"cell": {"a": 10.253, "b": 9.303, "c": 5.219, "beta": 104.4}, "sites": [["Ca", "4e", 0.2152, 0.0502, 0.192], ["Cr", "4e", 0.2717, 0.6603, 0.249], ["Ge", "4e", 0.0092, 0.1481, 0.5989], ["Ge", "4e", 0.4491, 0.1508, 0.7906], ["O", "4e", 0.0631, 0.5231, 0.2371], ["O", "4e", 0.0993, 0.2513, 0.4099], ["O", "4e", 0.1574, 0.6773, 0.8733], ["O", "4e", 0.3473, 0.018, 0.6226], ["O", "4e", 0.3773, 0.6306, 0.6256], ["O", "4e", 0.3987, 0.1926, 0.088]], "relaxed_in": "r²SCAN+U (U = 1 eV on Cr)", "starting_structure": "a calculated one from the Materials Project"}, "ground_state": {"method": "r²SCAN+U", "program": "our DFT code", "energy_above_hull_meV_per_atom": 133, "magnetic_order": "antiferromagnetic"}, "notes_on_the_results": {"notes": ["The rest of the states lies in shells that aren't named, such as most elements' outer s, or in no orbital, as between the atoms. At the conduction-band bottom it is so large that the named shells are a poor description. Most metals' empty p shells aren't projected on, so their neighbours' counts and shares take in part of that weight.", "The remaining notes are on the crystal's structure and ground state.", "The electrons with a U may settle in several states, and this is the lowest that a search found in this cell."]}, "run_times": {"this_property": ["Our DFT code, r²SCAN+U single point with density of states, 2 runs (40 atoms, 72 k-points, 396-point k-mesh for the density of states, spin-polarised): 8.4 to 15 min each on 16 vCPUs.", "Of these, the runs added for the analysis of the shells (methods run: r²SCAN+U) used 2.2 vCPU-hours.", "Of these, the runs added for the analysis of the band edges (methods run: r²SCAN+U) used 4.1 vCPU-hours.", "A calculation may also rest on runs that weren't added for it."]}}